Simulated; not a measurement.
{"formula": "YCu3S3", "space_group": "R-3", "property": "phonon spectrum", "method": {"name": "harmonic phonons by finite displacements in r²SCAN", "program": "The DFT code for the forces and phonopy 4.13 for the interpolation, with our own scripts for the force constants and sums", "known_error": "In our tests of r²SCAN on insulators without moments, the highest optical frequency at Γ, without any longitudinal shift, was typically 1.3% from the measured one (91 crystals) and the entropy at 298 K 1.2% (62), with nine in ten within about 6 and 4%, but one soft polar mode was 30% too low."}, "notes": ["The force constants are from frozen waves at 4 distinct wavevectors, on a superlattice that is at least 13 Å across.", "The LO–TO splitting is from Born charges and ε∞ found by perturbation theory with r²SCAN.", "The sums over the modes are given whether or not the crystal survives to each temperature, and leave out anharmonicity and thermal expansion.", "An instability between the calculated wavevectors could be missed, as could a weak one to a uniform strain.", "The Debye temperature is that of a Debye spectrum with the same mean frequency, and can lie far from the usual one, which rests on the sound waves.", "The dispersion's lines are in the reciprocal axes of the conventional cell, and run from Γ up to the wave that doubles the primitive cell. A point with * is interpolated, which is least sure for the lowest branches, and can make a real mode imaginary. At ζ = 0 the longitudinal modes have their shift for that direction.", "Wavevectors q are in the reciprocal axes of the conventional cell.", "The remaining notes are on the crystal's structure and ground state.", "r²SCAN puts Cu's and Ag's filled d levels too high, so such a compound's gap is typically 0.6 to 1.1 eV too narrow, and can close."], "values": {"has_imaginary_modes": false, "highest_frequency_cm-1": 338, "optical_frequencies_at_gamma_cm-1": [74, 74, 83, 83, 84, 84, 84, 89, 97, 97, 102, 102, 108, 108, 111, 120, 120, 122, 156, 158, 158, 213, 225, 225, 240, 240, 260, 260, 262, 262, 267, 283, 302, 302, 312, 312, 315, 323, 328], "frequencies_at_zone_boundary_cm-1": {"q = (0, 0, 3/2)": [44, 44, 61, 61, 82, 82, 84, 87, 94, 94, 96, 97, 98, 104, 104, 105, 105, 110, 122, 123, 123, 159, 159, 162, 225, 225, 245, 245, 246, 260, 261, 261, 262, 262, 293, 303, 303, 309, 309, 309, 333, 338], "q = (1/2, 0, 1/2)": [56, 64, 67, 71, 77, 78, 81, 86, 86, 87, 91, 96, 97, 99, 103, 104, 107, 111, 113, 131, 139, 151, 152, 162, 224, 228, 236, 242, 244, 255, 262, 268, 274, 282, 282, 285, 296, 305, 310, 317, 320, 330], "q = (0, 1/2, 1)": [64, 68, 73, 74, 74, 78, 82, 84, 85, 86, 89, 94, 100, 101, 102, 104, 107, 111, 115, 133, 138, 149, 151, 163, 226, 233, 240, 246, 247, 252, 262, 270, 273, 279, 281, 291, 294, 309, 310, 312, 316, 330]}, "dispersion_cm-1": {"(ζ, 0, 0)": {"ζ = 0": [0, 0, 0, 74, 74, 83, 83, 84, 84, 85, 89, 97, 97, 102, 102, 108, 110, 111, 120, 121, 122, 156, 158, 158, 213, 225, 240, 240, 249, 259, 262, 262, 267, 282, 283, 302, 312, 312, 313, 315, 323, 328], "ζ = 3/4*": [52, 58, 68, 74, 76, 78, 82, 85, 87, 90, 93, 95, 97, 101, 103, 104, 107, 109, 116, 127, 132, 156, 156, 161, 228, 233, 237, 242, 248, 253, 258, 266, 269, 275, 289, 294, 300, 303, 312, 317, 323, 332], "ζ = 3/2": [64, 68, 73, 74, 74, 78, 82, 84, 85, 86, 89, 94, 100, 101, 102, 104, 107, 111, 115, 133, 138, 149, 151, 163, 226, 233, 240, 246, 247, 252, 262, 270, 273, 279, 281, 291, 294, 309, 310, 312, 316, 330]}, "(ζ, ζ, 0)": {"ζ = 0": [0, 0, 0, 74, 74, 83, 83, 84, 84, 85, 89, 97, 97, 102, 102, 108, 110, 111, 120, 121, 122, 156, 158, 158, 213, 225, 240, 240, 249, 259, 262, 262, 267, 282, 283, 302, 312, 312, 313, 315, 323, 328], "ζ = 1/3*": [63, 65, 67, 72, 74, 77, 80, 84, 85, 88, 91, 95, 96, 102, 104, 105, 108, 108, 112, 139, 140, 147, 148, 165, 230, 231, 235, 241, 246, 251, 267, 269, 272, 277, 279, 289, 303, 306, 311, 315, 319, 326], "ζ = 1/2": [64, 68, 73, 74, 74, 78, 82, 84, 85, 86, 89, 94, 100, 101, 102, 104, 107, 111, 115, 133, 138, 149, 151, 163, 226, 233, 240, 246, 247, 252, 262, 270, 273, 279, 281, 291, 294, 309, 310, 312, 316, 330]}, "(0, 0, ζ)": {"ζ = 0": [0, 0, 0, 74, 74, 83, 83, 84, 84, 84, 89, 97, 97, 102, 102, 108, 108, 111, 120, 120, 122, 156, 158, 158, 225, 225, 240, 240, 258, 259, 259, 262, 262, 267, 302, 302, 311, 312, 312, 315, 323, 328], "ζ = 3/4*": [29, 29, 67, 69, 69, 81, 81, 84, 88, 91, 91, 97, 98, 103, 103, 107, 107, 110, 122, 122, 122, 158, 159, 159, 225, 225, 242, 242, 253, 259, 259, 264, 264, 264, 299, 303, 303, 311, 311, 311, 331, 333], "ζ = 3/2": [44, 44, 61, 61, 82, 82, 84, 87, 94, 94, 96, 97, 98, 104, 104, 105, 105, 110, 122, 123, 123, 159, 159, 162, 225, 225, 245, 245, 246, 260, 261, 261, 262, 262, 293, 303, 303, 309, 309, 309, 333, 338]}}, "density_of_states": {"bin_width_cm-1": 20, "percent_of_modes": [0, 1, 2, 12, 17, 13, 5, 5, 2, 0, 0, 7, 7, 9, 6, 9, 3]}, "mean_frequency_cm-1": 176, "mean_frequency_by_element_cm-1": {"Y": 146, "Cu": 104, "S": 257}, "debye_temperature_of_the_mean_frequency_K": 337, "widest_gap_cm-1": 47, "branch_groups": [{"branches": 24, "range_cm-1": [0, 165], "kinetic_energy_percent": {"Cu": 69, "Y": 22}}, {"branches": 18, "range_cm-1": [212, 338], "kinetic_energy_percent": {"S": 88}}], "zero_point_energy_meV_per_atom": 32.6, "vibrational_free_energy_meV_per_atom": {"50 K": 32, "100 K": 28, "200 K": 8, "298 K": -22, "600 K": -157, "1000 K": -395}, "vibrational_entropy_J_per_K_mol_atoms": {"50 K": 4.0, "100 K": 12.0, "200 K": 24.9, "298 K": 33.9, "600 K": 50.6, "1000 K": 63.2}, "isochoric_heat_capacity_J_per_K_mol_atoms": {"50 K": 7.9, "100 K": 15.3, "200 K": 21.4, "298 K": 23.2, "600 K": 24.5, "1000 K": 24.8}, "isochoric_specific_heat_at_298_K_J_per_g_K": 0.432, "mean_on_site_force_constant_N_per_m": {"Y": 128, "Cu": 50, "S": 133}, "rms_displacement_along_one_axis_at_298_K_Å": {"Y": 0.083, "Cu": 0.124, "S": 0.089}, "rms_displacement_along_one_axis_at_0_K_Å": {"Y": 0.039, "Cu": 0.054, "S": 0.049}, "rms_displacement_by_axis_at_298_K_Å": {"Y": {"c": 0.084, "perpendicular to c": 0.083}, "Cu": {"c": 0.126, "perpendicular to c": 0.123}, "S": {"c": 0.091, "perpendicular to c": 0.087}}}, "structure": {"cell": {"a": 6.658, "c": 19.115}, "sites": [["Y", "6c", 0, 0, 0.1665], ["Cu", "18f", 0.0001, 0.3389, 0.6237], ["S", "18f", -0.0002, 0.334, 0.0824]], "relaxed_in": "r²SCAN", "starting_structure": "a calculated one from the Materials Project"}, "ground_state": {"method": "r²SCAN", "program": "dft", "energy_above_hull_meV_per_atom": 0, "magnetic_order": "none"}, "notes_on_the_results": {"notes": ["The optical frequencies at Γ are without the shift of the longitudinal modes, which takes none above the highest.", "The zone's boundary is listed only where a wave doubles the cell. The softest mode there has 53% of its kinetic energy on Cu, 25% on Y and 22% on S, and moves the atoms mostly perpendicular to c.", "The remaining notes are on the crystal's structure and ground state.", "An estimate puts this formula's other structure higher. It rests on a stored DFT result in the DFT code's r²SCAN+rVV10, shifted by a fit to the scale of the DFT code's r²SCAN. Only the shift depends on a structure that a learned potential relaxed."]}, "run_times": {"this_property": ["r²SCAN single point (14 atoms, 128 k-points): 19 s on 4 vCPUs (AMD EPYC).", "r²SCAN single point, 63 runs: from 14 s (14 atoms, 128 k-points) to 41 s (28 atoms, 64 k-points) on 16 vCPUs (AMD EPYC), summing to 30 min.", "r²SCAN DFPT permittivity and Born charges with their ground state (14 atoms, 4×4×4 k-mesh, further k-points of its own for the field's response): 2.2 min on 4 vCPUs (AMD EPYC).", "phonopy, phonon spectrum and thermal properties from given force constants (14 atoms): 6 s on 4 vCPUs (AMD EPYC).", "phonopy, phonon density of states from given force constants (14 atoms): 4 s on 4 vCPUs (AMD EPYC).", "phonopy, phonon dispersion from given force constants (14 atoms): 2 s on 4 vCPUs (AMD EPYC).", "Together these used 8.2 vCPU-hours."]}}